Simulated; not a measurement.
{"material": "amorphous B₅₈Si₂₇Al₁₅ oxide", "family": "silicate glasses and oxynitrides", "design": {"base": "B", "second": "Si", "second_percent": 27, "third": "Al", "third_percent": 15, "fourth": null, "fourth_percent": 0, "nitrogen": 0}, "nominal_atomic_percent": {"Al": 5.69, "B": 22.01, "O": 62.05, "Si": 10.25}, "method": "One cell of this glass, which learned potentials quenched from the melt and DFT then relaxed. One cell's values scatter about the glass's. Springs kept the hot anions from pairing. So fast a quench leaves more disorder than a real glass has, and the composition may really crystallise or unmix. VASP then calculated the cells in r²SCAN+rVV10 at one k-point, without spin. A cell counts as relaxed if no force is over 0.15 eV/Å. A learned potential proposes how the ions follow a strain or a field, and directions in which it slides are pinned. That can leave one cell's modulus a fifth too high. The moduli are Voigt's averages, an upper bound. Neighbours are counted within 1.32 times the cation's usual distance to its three nearest anions, and their means are over the cations. The mean bond length averages each kind of bond's median. The formation energy is from the elements' crystals and molecules, whose runs had their own cutoff and k-meshes, with no correction. The electrons' responses are plain r²SCAN's. The spectrum is of independent electrons on a finer mesh, with the empty bands raised by HSE06's shift. Tauc's line is fitted where α is 30,000 to 200,000 per cm, and no gap is given where it ends well below the cells' lowest transitions. The index is at 633 nm, from ε∞ in a finite field, with that spectrum's dispersion.", "check_against_measurements": {"summary": "Against measurements on dense films and bulk glasses of oxides and oxynitrides, this method's mean error, and its root-mean-square error in a change, were: density 1% low and 5% (45 cases); Young's modulus 18% low and 21% (29 cases); index 1% high and 3% (34 cases); dielectric constant κ 3% low and 37% (76 cases); Tauc gap 13% low and 23% (31 cases, and 1 with no value). Over amorphous materials of all sorts, they were 1% high and 2% for 50 bond lengths, and 1% high and 13% for 53 coordination numbers. No formation energy or thermal conductivity was compared.", "properties": {"density": {"bar": "met", "least_change_taken_as_resolved": "12%"}, "Young's modulus": {"bar": "missed, with an error in a change of 21% (23% among films), against a bar of 11% and 64% for predicting no change", "least_change_taken_as_resolved": "26%"}, "refractive index": {"bar": "missed, with an error in a change of 4.1% among films, against a bar of 3.5% and 19% for predicting no change", "least_change_taken_as_resolved": "7%"}, "dielectric constant κ": {"bar": "missed, with an error in a change of 37% (45% among films), against a bar of 15% and 90% for predicting no change", "least_change_taken_as_resolved": "57%"}, "Tauc gap": {"bar": "missed, with an error in a change of 23%, against a bar of 9% and 39% for predicting no change", "least_change_taken_as_resolved": "26%"}, "mean bond length": {"bar": "missed, with an error in a change of 2.7% among films, against a bar of 2% and 22% for predicting no change", "least_change_taken_as_resolved": "4%"}, "mean coordination number": {"bar": "missed, with an error in a change of 13% (15% among films), against a bar of 10% and 69% for predicting no change", "least_change_taken_as_resolved": "17%"}}}, "atoms_in_the_cell": {"Al": 6, "B": 22, "O": 62, "Si": 10}, "density_g_per_cm3": 2.107, "youngs_modulus_gpa": 41.186, "mean_coordination": 3.474, "mean_bond_length_angstrom": 1.526, "formation_energy_ev_per_atom": -2.727, "static_dielectric_constant": 4.076, "refractive_index": 1.489, "tauc_gap_ev": 7.49, "bulk_modulus_gpa": 18.506, "shear_modulus_gpa": 18.239, "electronic_dielectric_constant": 2.192, "hse06_gap_between_levels_at_gamma_ev": 6.762, "failures": [], "structure_from_the_learned_potential": {"cubic_cell_side_angstrom": 10.952, "positions_angstrom": {"Al": [[5.193, 3.909, 7.101], [0.353, 6.631, 6.563], [2.702, 6.579, 2.68], [6.185, 6.77, 2.622], [5.507, 10.582, 2.19], [6.466, 4.85, 0.445]], "B": [[6.497, 8.05, 7.046], [4.712, 5.344, 4.558], [10.328, 9.079, 0.972], [3.282, 7.902, 9.831], [5.219, 9.196, 10.572], [5.048, 10.099, 6.836], [2.963, 3.984, 3.163], [9.023, 8.908, 7.202], [0.715, 4.906, 3.025], [1.599, 3.599, 10.289], [1.737, 1.627, 0.946], [10.827, 9.479, 7.463], [4.136, 8.468, 3.196], [9.813, 1.855, 8.48], [7.748, 2.892, 5.089], [6.562, 7.213, 10.398], [9.625, 0.208, 4.367], [6.204, 1.343, 6.321], [3.777, 1.788, 2.425], [2.229, 8.371, 5.013], [7.013, 3.692, 2.933], [6.757, 5.884, 8.177]], "O": [[1.122, 9.895, 7.57], [10.938, 6.225, 10.54], [3.939, 9.076, 10.108], [4.801, 4.686, 0.101], [0.312, 3.704, 9.832], [5.444, 2.22, 6.963], [3.78, 2.933, 3.189], [4.611, 4.61, 5.652], [10.273, 9.902, 10.833], [2.363, 6.577, 0.996], [4.708, 9.631, 3.41], [1.665, 7.452, 5.774], [6.957, 4.513, 7.894], [5.551, 10.006, 0.601], [0.383, 8.214, 1.132], [7.52, 3.831, 10.499], [6.607, 6.698, 0.721], [4.967, 1.22, 2.308], [8.991, 3.302, 5.381], [2.934, 8.002, 3.829], [6.399, 6.691, 7.179], [0.511, 1.027, 0.94], [10.293, 8.189, 7.001], [7.261, 8.114, 3.1], [10.31, 5.574, 5.661], [5.359, 8.756, 6.925], [3.776, 10.47, 7.202], [1.907, 7.939, 9.836], [9.363, 1.132, 3.381], [6.229, 8.43, 9.965], [3.548, 5.206, 3.582], [4.354, 4.474, 8.444], [10.591, 2.044, 7.403], [10.558, 0.509, 5.3], [9.591, 10.074, 7.687], [6.01, 10.931, 6.392], [7.31, 1.697, 5.569], [2.62, 1.252, 1.905], [10.307, 1.106, 9.485], [6.945, 6.24, 9.477], [7.426, 2.574, 2.244], [3.992, 6.758, 9.615], [7.77, 8.581, 7.023], [6.676, 4.821, 2.225], [8.855, 1.027, 0.757], [2.258, 9.714, 5.224], [7.318, 10.76, 2.561], [1.886, 1.134, 6.329], [5.64, 6.226, 4.221], [1.703, 3.959, 2.664], [9.358, 9.185, 1.921], [4.5, 7.488, 2.304], [10.408, 4.391, 3.308], [2.356, 4.691, 10.044], [0.561, 3.139, 5.273], [8.56, 2.423, 8.534], [6.967, 3.686, 4.283], [2.124, 2.529, 10.945], [1.058, 6.168, 3.219], [0.686, 5.828, 8.037], [8.994, 9.922, 4.37], [9.289, 4.976, 8.845]], "Si": [[1.171, 7.192, 0.137], [10.223, 0.564, 0.018], [8.241, 1.205, 2.216], [10.846, 5.209, 9.27], [10.276, 4.176, 4.916], [8.227, 9.351, 3.026], [8.114, 3.883, 9.03], [2.291, 10.554, 6.601], [3.891, 5.129, 9.813], [0.406, 1.74, 6.044]]}}, "structure_relaxed_by_dft": {"cubic_cell_side_angstrom": 10.965, "positions_angstrom": {"Al": [[5.213, 3.907, 7.117], [0.339, 6.656, 6.565], [2.71, 6.584, 2.687], [6.203, 6.777, 2.616], [5.528, 10.582, 2.215], [6.476, 4.867, 0.431]], "B": [[6.514, 8.062, 7.037], [4.727, 5.342, 4.57], [10.335, 9.087, 0.986], [3.286, 7.911, 9.86], [5.236, 9.203, 10.596], [5.047, 10.099, 6.824], [2.971, 3.988, 3.164], [9.032, 8.932, 7.208], [0.714, 4.906, 3.029], [1.601, 3.601, 10.298], [1.731, 1.625, 0.96], [10.837, 9.506, 7.474], [4.144, 8.473, 3.206], [9.84, 1.859, 8.492], [7.759, 2.895, 5.092], [6.569, 7.228, 10.402], [9.629, 0.227, 4.386], [6.218, 1.339, 6.33], [3.788, 1.784, 2.428], [2.212, 8.384, 5.006], [7.02, 3.699, 2.924], [6.762, 5.886, 8.183]], "O": [[1.12, 9.918, 7.572], [10.949, 6.229, 10.548], [3.947, 9.083, 10.144], [4.807, 4.694, 0.104], [0.312, 3.716, 9.833], [5.479, 2.224, 6.992], [3.806, 2.948, 3.173], [4.629, 4.607, 5.667], [10.273, 9.905, 10.853], [2.363, 6.576, 1.003], [4.726, 9.631, 3.432], [1.646, 7.463, 5.763], [6.965, 4.511, 7.897], [5.575, 9.981, 0.637], [0.373, 8.21, 1.138], [7.519, 3.834, 10.501], [6.607, 6.716, 0.718], [4.974, 1.203, 2.312], [8.999, 3.318, 5.389], [2.926, 8.012, 3.826], [6.435, 6.702, 7.185], [0.51, 1.012, 0.943], [10.303, 8.207, 7.011], [7.269, 8.128, 3.101], [10.313, 5.597, 5.66], [5.364, 8.754, 6.908], [3.774, 10.461, 7.192], [1.909, 7.945, 9.861], [9.359, 1.147, 3.395], [6.242, 8.445, 9.961], [3.543, 5.212, 3.602], [4.384, 4.502, 8.452], [10.635, 2.055, 7.426], [10.56, 0.537, 5.318], [9.598, 10.101, 7.698], [6.006, 10.94, 6.383], [7.32, 1.699, 5.572], [2.621, 1.257, 1.918], [10.314, 1.104, 9.503], [6.925, 6.233, 9.491], [7.435, 2.581, 2.233], [3.996, 6.767, 9.638], [7.781, 8.609, 7.016], [6.688, 4.832, 2.213], [8.872, 1.021, 0.766], [2.24, 9.729, 5.217], [7.332, 10.775, 2.574], [1.895, 1.138, 6.315], [5.659, 6.214, 4.211], [1.707, 3.957, 2.669], [9.385, 9.209, 1.952], [4.504, 7.482, 2.321], [10.417, 4.391, 3.315], [2.366, 4.688, 10.041], [0.564, 3.167, 5.292], [8.585, 2.432, 8.527], [6.981, 3.684, 4.273], [2.112, 2.545, 0.018], [1.063, 6.168, 3.222], [0.674, 5.842, 8.036], [9.002, 9.948, 4.39], [9.291, 4.988, 8.857]], "Si": [[1.167, 7.195, 0.144], [10.235, 0.555, 0.019], [8.249, 1.21, 2.22], [10.852, 5.219, 9.272], [10.283, 4.19, 4.928], [8.242, 9.366, 3.046], [8.121, 3.882, 9.032], [2.289, 10.57, 6.597], [3.9, 5.137, 9.825], [0.414, 1.757, 6.053]]}}, "run_times": ["melt and quench on the learned potential PET-MAD-S 1.6 (with VASP's single points, to correct its pressure), 6 runs (100 to 103 atoms): 6,449 to 7,843 s each on 4 vCPUs (AMD EPYC).", "r²SCAN+rVV10 relaxation in VASP, 6 runs (100 to 103 atoms): 244 to 1,095 s each on 16 vCPUs (AMD EPYC, Intel Xeon).", "r²SCAN response to a field in VASP, 4 runs (100 to 103 atoms): 1,225 to 1,592 s each on 16 vCPUs (AMD EPYC).", "r²SCAN response to a field in VASP (again, by damped steps, as the Born charges had missed their sum rule), 3 runs (100 to 103 atoms): 793 to 2,776 s each on 16 vCPUs (AMD EPYC, Intel Xeon).", "r²SCAN+rVV10 force constants in VASP, 4 runs (100 to 103 atoms): 430 to 1,077 s each on 16 vCPUs (AMD EPYC, Intel Xeon).", "r²SCAN+rVV10 elastic constants in VASP, 6 runs (100 to 103 atoms): 803 to 1,538 s each on 16 vCPUs (AMD EPYC, Intel Xeon).", "HSE06 levels in VASP, 4 runs (100 to 103 atoms): 80 to 134 s each on 16 vCPUs (AMD EPYC, Intel Xeon).", "r²SCAN optical spectrum in VASP, 4 runs (100 to 103 atoms): 323 to 705 s each on 16 vCPUs (AMD EPYC, Intel Xeon)."]}